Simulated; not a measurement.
{"formula": "TiO2", "space_group": "I4_1/amd", "property": "surface energy and band edges", "of": {"face": "(0 0 1)", "termination": "O, with Ti at 0.41 Å beneath it as cut"}, "method": {"name": "r²SCAN on a slab, with HSE06 for the band edges that are marked so", "program": "dft", "known_error": "In our tests on ten faces, ionisation energies were on average 0.4 eV off in HSE06 and 0.8 in r²SCAN, and up to 1.1 and 1.7 too low (MgO), and seven faces' affinities 0.3 and 0.4 eV off on average, and up to 0.9 and 1.2; the surface energy is untested."}, "notes": ["The band edges are the crystal's own, and leave out the face's states in the gap.", "The cut breaks 14.0 Ti–O (1.99 Å) bonds per nm², for the two new faces together.", "The slab is bare and stoichiometric. A learned potential (PET-OMat) chose its cut and starting positions, from which r²SCAN relaxed it, with its middle held. A reconstruction may have been missed.", "The remaining notes are on the crystal's structure and ground state.", "The gap in r²SCAN is typically 20 to 30% too narrow, by our tests."], "structure": {"origin_choice": 2, "cell": {"a": 3.778, "c": 9.584}, "sites": [["Ti", "4a", 0, 0.75, 0.125], ["O", "8e", 0, 0.25, 0.0823]], "relaxed_in": "r²SCAN", "starting_structure": "a measured one from the Crystallography Open Database", "slab": {"atoms": 30, "thickness_A": 24.0, "surface_cell": {"a": 3.78, "b": 3.78, "gamma": 90.0}}}, "values": {"surface_energy_J_per_m2": 1.18, "ionisation_energy_eV": 7.2, "electron_affinity_eV": 4.67, "ionisation_energy_hse06_eV": 7.91, "electron_affinity_hse06_eV": 4.27, "gap_at_face_eV": 2.16, "filled_surface_states_above_valence_top_eV": 0.37, "tensile_surface_stress_averaged_over_directions_N_per_m": 2.7, "outer_atoms_move_out_from_slab_middle_A": {"O": 0.09}}, "measured": ["Measured on TiO2 (anatase, I41/amd): electron affinity 3.9 eV.", "Measured on TiO2 (anatase, I41/amd): electron affinity 4.2 eV.", "Measured: ionisation energy 7.99 eV ((001) face, photoelectron spectroscopy).", "Measured on TiO2 (anatase, I41/amd): mean surface energy 0.74 J/m² (anhydrous surface).", "Measured on TiO2 (anatase, I41/amd): mean surface energy 0.7 J/m²."], "ground_state": {"method": "r²SCAN", "program": "dft", "energy_above_hull_meV_per_atom": 0, "magnetic_order": "none"}, "run_times": {"this_property": ["The learned potential PET-OMat, first guess at the structure, which DFT may not use (6 atoms): 10 s on 4 vCPUs (AMD EPYC).", "The learned potential PET-OMat, screening and relaxations of candidate slabs, 3 runs (at most 128 atoms): from 39 s (1 face) to 2.1 min (12 faces) on 16 vCPUs (Intel Xeon), summing to 3.5 min.", "r²SCAN relaxation in a fixed cell, 6 runs (cell with vacuum): from 11 s (30 atoms, 25 k-points, 2 steps) to 66 s (24 atoms, 15 k-points, 8 steps) on 16 vCPUs, summing to 4.4 min.", "r²SCAN single point, 4 runs (cell with vacuum): from 7 s (24 atoms, 24 k-points) to 17 s (54 atoms, 18 k-points) on 16 vCPUs (AMD EPYC), summing to 42 s.", "r²SCAN single point, 8 runs: from 4 s (6 atoms, 6×6×6 k-mesh) to 57 s (36 atoms, 18 k-points, cell with vacuum) on 4 vCPUs, summing to 3.2 min.", "r²SCAN single point with band energies, 3 runs (cell with vacuum): from 32 s (54 atoms, 18 k-points, bands at 21 k-points) to 58 s (36 atoms, 24 k-points, bands at 46 k-points) on 16 vCPUs, summing to 2.1 min.", "r²SCAN single point with band energies (6 atoms, 147 k-points, bands at 1 k-point): 3 s on 4 vCPUs (Intel Xeon).", "HSE06 single point with band energies (6 atoms, 147 k-points, bands at 3 k-points): 5.0 min on 16 vCPUs (AMD EPYC).", "HSE06 single point, 3 runs (cell with vacuum): from 37 s (18 atoms, 16 k-points) to 5.0 min (36 atoms, 8 k-points) on 16 vCPUs (AMD EPYC), summing to 6.9 min.", "Together these used 6.2 vCPU-hours.", "These runs were for 3 cuts of its faces together."]}}